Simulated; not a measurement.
{"formula": "Sr3WN4", "space_group": "Pmn2_1", "property": "quasiparticle band gap", "method": {"name": "G₀W₀ from r²SCAN, without phonons or spin–orbit coupling, but for the values that name the coupling", "program": "dft", "known_error": "In our tests on nine chalcogenides, nitrides and silicides of early transition metals, G₀W₀ from r²SCAN missed the measured gap by 0.15 eV on average, and was usually too wide."}, "notes": ["For the gap with spin–orbit coupling, each band edge is moved as the coupling moves it in r²SCAN.", "The DFT code gives the quasiparticle levels, and our own scripts extrapolate them in plane waves and k-points and interpolate them onto a denser mesh of k-points.", "Coordinates of k are in the reciprocal axes of the conventional cell."], "caution": "The crystal's structure or ground state is in some doubt; see the notes after the results.", "values": {"band_gap_eV": 3.28, "gap_type": "indirect", "valence_top_at": "zone-boundary point k = (0, 0.5, 0)", "conduction_bottom_at": "Γ", "least_direct_gap_eV": 3.42, "least_direct_gap_at": "Γ", "numerical_error_eV": 0.07, "quasiparticle_weight_at_valence_top": 0.75, "quasiparticle_weight_at_conduction_bottom": 0.81, "gap_between_the_same_states_in_r²SCAN_eV": 2.47, "gap_between_the_same_states_with_bare_exchange_eV": 9.3, "band_gap_with_spin_orbit_eV": 3.28, "least_direct_gap_with_spin_orbit_eV": 3.41}, "structure": {"cell": {"a": 7.922, "b": 6.885, "c": 5.69}, "sites": [["Sr", "2a", 0, 0.1437, 0], ["Sr", "4b", 0.2433, 0.3255, 0.4989], ["W", "2a", 0, 0.821, 0.4662], ["N", "2a", 0, 0.0878, 0.5459], ["N", "2a", 0, 0.8161, 0.142], ["N", "4b", 0.2023, 0.692, 0.5525]], "relaxed_in": "r²SCAN", "starting_structure": "a calculated one from the Open Quantum Materials Database"}, "ground_state": {"method": "r²SCAN", "program": "dft", "energy_above_hull_meV_per_atom": 49, "band_gap_eV": 2.47, "band_gap_with_spin_orbit_eV": 2.47, "magnetic_order": "none"}, "notes_on_the_results": {"notes": ["On 27 k-points, with the screening and the empty bands cut off at 100 eV, G₀W₀'s gap is an unconverged 2.88 eV. Extrapolating the mesh, from 12 and 27 points, changes that by −0.01 eV. Extrapolating the basis, by runs with harder PAW files and cutoffs of up to 260 eV on a coarser mesh, and by a remainder that is fitted to higher cutoffs in small cells, changes it by +0.40 eV. The numerical error is about ±0.07 eV, mostly from the basis.", "Spin–orbit coupling changes r²SCAN's gap by under 0.02 eV.", "The remaining notes are on the crystal's structure and ground state.", "The crystal lies 49 meV per atom above another structure of this formula, one built by analogy with a form of Sr₃MoN₄, in space group C2/c."]}, "run_times": {"this_property": ["G₀W₀@r²SCAN quasiparticle energies with their ground state, 4 runs (16 atoms): from 14 s (2 k-points, 769 bands, 100 eV screening cutoff) to 1.7 min (12 k-points, 769 bands, 100 eV screening cutoff) on 4 vCPUs (Intel Xeon), summing to 3.2 min.", "G₀W₀@r²SCAN quasiparticle energies with their ground state, 2 runs (16 atoms): 67 s (3×3×3 k-mesh, 769 bands, 100 eV screening cutoff) and 1.7 min (2 k-points, 3,033 bands, 260 eV screening cutoff) on 16 vCPUs (Intel Xeon).", "r²SCAN single point with band energies (16 atoms, 36 k-points, bands at 10 k-points): 14 s on 4 vCPUs (Intel Xeon).", "r²SCAN+SOC single point with band energies (16 atoms, 36 k-points, with a search for the band edges over many further k-points): 15 s on 16 vCPUs (AMD EPYC).", "Together these used 63 vCPU-minutes."]}}